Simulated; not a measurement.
{"formula": "NdB4", "space_group": "P4/mbm", "property": "relaxed structure and ground state", "method": {"name": "vdW-DF-cx", "program": "VASP 6.6.1", "in_general": "The crystal is relaxed with density functional theory in VASP, a plane-wave PAW code, using vdW-DF-cx, a nonlocal van der Waals functional, with spin. DFT starts from a learned potential's guess (PET-MAD or PET-OMat) where that lies near the starting structure, and from the starting structure too where the guess goes far. A few collinear magnetic orders are tried wherever a moment survives, and the relaxation keeps the starting symmetry unless such an order lowers it. All this is at 0 K, for perfectly ordered crystals, without zero-point energy, spin–orbit coupling or a Hubbard U. VASP gives the energies, forces and stresses, and our own optimiser moves the atoms and the cell, with the stress corrected for the finite cutoff.", "caveats": ["Holding 4f in the core can leave false steps in formation energy against La and Lu, which keep it in the valence. We haven't measured them in vdW-DF-cx. A frozen 4f shell overstates the lanthanides' contraction. In our r²SCAN tests against measured cells, insulators' volumes were typically 2% too large with Pr or Nd and 1 to 2% too small with Dy to Tm, against 0.5% too large with Y, La or Lu.", "Our PAW files hold the 4f electrons of Nd in the core, as those of a trivalent ion, so its 4f moments and levels are left out unless a method treats that shell by name."]}, "notes": ["Nd is calculated as trivalent, with its 4f electrons held in the core, so their moment and levels are left out.", "Holding 4f in the core can leave false steps in formation energy against La and Lu, which keep it in the valence. We haven't measured them in vdW-DF-cx. A frozen 4f shell overstates the lanthanides' contraction. In our r²SCAN tests against measured cells, insulators' volumes were typically 2% too large with Pr or Nd and 1 to 2% too small with Dy to Tm, against 0.5% too large with Y, La or Lu."], "values": {"volume_Å3_per_atom": 10.7, "density_g_per_cm3": 5.82, "formation_energy_eV_per_atom": -0.61, "band_gap_eV": 0.0, "magnetic_order_without_4f_moments": "none"}, "structure": {"cell": {"a": 7.221, "c": 4.104}, "sites": [["Nd", "4g", 0.1833, 0.6833, 0], ["B", "4e", 0, 0, 0.2043], ["B", "4h", 0.4122, 0.9122, 0.5], ["B", "8j", 0.039, 0.1749, 0.5]], "relaxed_in": "vdW-DF-cx", "starting_structure": "a measured one from the Crystallography Open Database", "before_relaxation": {"space_group": "P4/mbm", "cell": {"a": 7.178, "c": 4.1}, "sites": [["Nd", "4g", 0.1831, 0.6831, 0], ["B", "4e", 0, 0, 0.2053], ["B", "4h", 0.4114, 0.9114, 0.5], ["B", "8j", 0.0392, 0.1749, 0.5]]}}, "measured": ["Measured at an unlisted temperature: a = 7.178 Å and c = 4.100 Å (Journal of Alloys and Compounds 316, 4, 2001; COD 1511491). The relaxed volume is 1.3% larger. In the measured cell, the relaxed fractional coordinates put every atom within 0.01 Å of its measured place."], "notes_on_the_results": {"notes": ["Relaxed NdB₄: space group P4/mbm, 20 atoms in the primitive cell, 10.70 Å³ per atom, 5.82 g/cm³", "Neighbours: Nd has 18 B at 2.77 to 3.11 Å and 5 Nd at 3.74 Å. B1 has 5 B (1 at 1.68 and 4 at 1.77 Å) and 4 Nd at 2.77 Å. B2 has 3 B (2 at 1.75 and 1 at 1.79 Å) and 6 Nd (4 at 2.92 and 2 at 3.11 Å). B3 has 5 B (1 at 1.75, 2 at 1.77 and 2 at 1.83 Å) and 4 Nd (2 at 2.80 and 2 at 2.87 Å).", "Formation energy: −0.610 eV per atom, from double hcp Nd (space group P6_3/mmc) and α-rhombohedral B (space group R-3m).", "Magnetism: no moments survive from a start with parallel spins. Nd's 4f moment is left out, since its 4f electrons are held in the core.", "Band gap (vdW-DF-cx): none, so it is a metal. Its electrons could fill whole bands, but these overlap the next by at least 0.86 eV. The density of states at the Fermi level, averaged over about 0.1 eV, is 0.09 per eV per atom."]}, "run_times": {"this_calculation": ["The learned potential PET-OMat, first guess at the structure, which DFT may not use (20 atoms): 8 s on 4 vCPUs (AMD EPYC).", "VASP, vdW-DF-cx single point, 2 runs (20 atoms): 43 s (24 k-points, spin-polarised, light settings) and 65 s (216 k-points) on 32 vCPUs (AMD EPYC).", "The learned potential PET-OMat, finite-difference Hessian to precondition DFT's relaxation, 2 runs (20 atoms): 9 to 11 s each on 4 vCPUs (Intel Xeon).", "VASP, vdW-DF-cx relaxation, 2 runs (20 atoms, 3 steps): 1.9 min (80 k-points) and 2.7 min (216 k-points) on 32 vCPUs (Intel Xeon).", "VASP, vdW-DF-cx single point with band energies (20 atoms, 216 k-points, bands at 77 k-points): 90 s on 32 vCPUs (AMD EPYC).", "Together these used 4.3 vCPU-hours."]}}